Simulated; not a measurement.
{"formula": "K5Na3Mo4O16", "space_group": "P1", "property": "point defect", "of": {"defect": "Na vacancy", "site": ["Na", "1a", 0.3369, 0.6683, 0.6787]}, "method": {"name": "r²SCAN supercell at one k-point, searched from several starting structures in PBEsol, corrected for its size, and set against HSE06's band edges", "program": "VASP 6.6.1, with our DFT code for the band edges and the permittivity, and pydefect 0.10.1 for the correction", "known_error": "This sort of defect wasn't checked systematically, but donors' levels deeper than 0.1 eV were 0.4 eV from measured ones on average, and anion vacancies' 0.6 eV, and localised holes were up to 0.8 eV too deep; formation energies were 0.5 eV off for Schottky and Frenkel pairs, nearly all in halides, and a like calculation of neutral oxygen vacancies was 0.8 eV off."}, "notes": ["Only the nearest neighbours are listed, so longer bonds may be left out. In such a compound of Mo, HSE06's gap may be too wide as well as too narrow, and the levels' depths err with it. The edges' error also passes into the formation energies of charged states, and of those with a shallow or localised carrier.", "The remaining notes are on the crystal's structure and ground state.", "In a wide-gap oxide of Ti, V, Nb, Ta, Mo or W, the gap in r²SCAN is typically 0 to 15% below the measured edge of absorption, by our tests."], "caution": "Some of these results are doubtful; see the notes after them.", "values": {"host_band_gap_eV": 5.88, "stable_charges": [1, 0, -1], "transition_levels": [{"charges": "+1/0", "above_valence_band_eV": null, "below_conduction_band_eV": null}, {"charges": "0/-1", "above_valence_band_eV": 1.77, "below_conduction_band_eV": 4.11, "kind": "hole localised at the defect"}], "formation_energy_with_fermi_level_at_valence_band_top_eV": {"+1": 0.72, "0": 1.79, "-1": 3.56}, "formation_energy_with_fermi_level_in_mid_gap_eV": 0.62, "growth_for_these_energies": {"favours_the_defect": "most", "chemical_potentials_from_elements_at_0_K_eV": {"Na": -2.9}, "in_equilibrium_with": ["the phases into which the crystal would decompose, in its place", "O₂ gas at 1000 K and 1 bar", "solid K₂MoO₄ from the Materials Project", "solid Na₂MoO₄ from the Materials Project", "solid K₂Mo₂O₇ from the Materials Project"]}, "opposite_growth": {"chemical_potentials_from_elements_at_0_K_eV": {"Na": -0.68}, "in_equilibrium_with": ["the phases into which the crystal would decompose, in its place", "elemental Mo", "solid Na₂MoO₄ from the Materials Project", "solid Na₄MoO₅"], "adds_to_formation_energy_eV": 2.22}, "unpaired_electrons": {"+1": 0, "0": 1, "-1": 0}, "capture_of_a_carrier": {"charge_before": 0, "captures": "electron", "zero_phonon_line_eV": 4.11, "relaxation_energy_eV": 2.5, "mean_phonon_energy_meV": 44, "huang_rhys_factor": null, "classical_barrier_to_nonradiative_capture_eV": 0.26, "emission_peak_if_radiative_eV": 1.61, "emission_width_at_300_K_eV": 0.94}}, "structure": {"cell": {"a": 5.924, "b": 5.942, "c": 15.027, "alpha": 90.99, "beta": 89.56, "gamma": 119.13}, "sites": [["K", "1a", 0, 0, 0], ["K", "1a", 0.092, 0.0808, 0.4989], ["K", "1a", 0.4081, 0.7124, 0.1714], ["K", "1a", 0.6388, 0.3052, 0.8316], ["K", "1a", 0.7844, 0.4251, 0.3357], ["Na", "1a", 0.3369, 0.6683, 0.6787], ["Na", "1a", 0.705, 0.3585, 0.082], ["Na", "1a", 0.725, 0.3771, 0.5894], ["Mo", "1a", 0.0089, 1.0139, 0.7227], ["Mo", "1a", 0.0715, 0.0484, 0.2226], ["Mo", "1a", 0.3383, 0.6676, 0.9411], ["Mo", "1a", 0.4262, 0.7346, 0.4535], ["O", "1a", 0.0015, 0.5327, 0.9578], ["O", "1a", 0.0516, 0.1085, 0.8353], ["O", "1a", 0.1559, 0.5929, 0.5263], ["O", "1a", 0.3021, 0.225, 0.6675], ["O", "1a", 0.3169, 0.6342, 0.3435], ["O", "1a", 0.4117, 0.202, 0.2104], ["O", "1a", 0.4311, 0.7103, 0.8283], ["O", "1a", 0.4519, 0.4808, 0.9964], ["O", "1a", 0.4876, 0.973, -0.0041], ["O", "1a", 0.5732, 0.0733, 0.4673], ["O", "1a", 0.6389, 0.6221, 0.4865], ["O", "1a", 0.7585, 0.0526, 0.6735], ["O", "1a", 0.9464, 0.6915, 0.7081], ["O", "1a", 0.9367, 0.7466, 0.1657], ["O", "1a", 0.9529, 0.2314, 0.1678], ["O", "1a", 0.9652, 0.994, 0.3335]], "relaxed_in": "r²SCAN", "starting_structure": "a calculated one from the Materials Project"}, "ground_state": {"method": "r²SCAN", "program": "our DFT code", "energy_above_hull_meV_per_atom": 6, "magnetic_order": "none"}, "notes_on_the_results": {"notes": ["Charges from +1 to −1 were calculated, in a supercell of 84 atoms whose images lie 10.2 Å apart. There, at one mean-value k-point, away from Γ, VASP relaxed ten defect structures with PBEsol, and then, with r²SCAN, the best at each charge that the defect held. A relaxation stops, often at its first step in the second functional, once it is predicted to gain under 4 meV more in the first or 8 meV in the second, and that gain is counted. One that runs out of steps may have up to 50 meV left. The size correction (after Kumagai and Oba) uses a static permittivity of 6.0 to 8.2 by axis. Of three sites it is on the one that is lowest at a charge of −1, by 0.15 and 0.16 eV in PBEsol. Its other charges were started only there, and on another site its levels may differ.", "Aligned by the mean electrostatic potential, HSE06's valence-band top lies 0.72 eV below r²SCAN's, and its conduction-band bottom 0.40 eV above r²SCAN's, whose gap is 4.77 eV with the supercell's settings. Unless it is said below, a deep level stays put while those edges move, so its depth changes by that edge's shift.", "The level (+1/0) isn't settled, since if the localised hole comes out too deep, it comes out too near the valence band. The crossing (+1/−1) doesn't depend on that, and lies 1.42 eV above the valence-band top. At the level (0/−1) the hole is localised on a pair of O that were 2.82 Å apart. Its energy is taken from the orbital that it empties, in the distorted cell with that orbital filled, since r²SCAN would spread it out, and moves with the valence-band top from r²SCAN to HSE06.", "At a charge of −1, its 5 nearest O (at first 2.30 to 2.54 Å away) move by 0.2 to 0.5 Å outwards. At a charge of +1, one O atom nearby moves 1.6 Å, and then has 1 O at 1.48 Å, while 2 other O atoms move 0.8 to 1.3 Å towards the site. At a charge of 0 the defect has the localised hole. It is shared by two O, which close from 2.82 to 2.32 Å and hold 62% and 29% of its orbital.", "These energies put the crystal 6 meV per atom above its competing phases of other formulas, which is within the functional's error, so it is taken as level with them, which narrows the chemical potentials' range or fixes them.", "At a charge of 0 the defect can capture an electron from the conduction-band bottom, which frees 4.11 eV. The atoms then move, by 11.5 amu^½ Å in mass-weighted distance, and give 2.50 eV to phonons, so the emission peaks at 1.61 eV. Of that relaxation, 0.41 eV is the correction for the cell's size, mostly for the ions' polarisation beyond it. The motion and its forces are only those within the cell. By the forces that set off that motion, the phonons' mean energy is 44 meV, and so the Huang–Rhys factor is 57. That makes the band 0.78 eV wide at half its height in the cold, and 0.94 eV at 300 K. The two states' parabolas cross 0.26 eV up, which is the classical barrier to capture without light. Any error in HSE06's gap passes into these energies. Stiff modes rule the phonons' mean energy, and far softer ones the atoms' motion, so that Huang–Rhys factor can't be trusted. The electron is taken from its band's edge, though by this method it first traps itself in this crystal, by 1.06 eV, which would lower the zero-phonon line by as much. In our tests in GaN, this method's emission peaks were 0.15 to 0.9 eV too low.", "By this method a hole also traps itself in the perfect crystal, by 0.97 eV, so no more than the rest of its depth binds it to the defect.", "These numbers aren't settled, and are only for information. Counted from the valence-band top, the runs put the level (+1/0) at 1.06 eV.", "O₂ is taken as no richer than at 1000 K and 1 bar, and all else is at 0 K. With the Fermi level less than 2.32 eV below the conduction-band bottom its energy is below zero, so it would form until it had pushed the Fermi level back.", "The remaining notes are on the crystal's structure and ground state.", "The crystal's relaxation moved far from the starting structure."]}, "run_times": {"this_property": ["Our DFT code, r²SCAN single point (28 atoms, 24 k-points): 16 s on 16 vCPUs (Intel Xeon).", "Our DFT code, HSE06 single point with band energies (28 atoms, 12 k-points, bands at 3 k-points): 3.5 min on 16 vCPUs (Intel Xeon).", "Our DFT code, r²SCAN single point with band energies (28 atoms, 50 k-points, bands at 4 k-points): 12 s on 16 vCPUs (AMD EPYC).", "Our DFT code, r²SCAN DFPT Γ-point phonons, permittivity and Born charges with their ground state (28 atoms, 24 k-points, further k-points of its own for the field's response): 89 s on 16 vCPUs (AMD EPYC).", "pydefect, finite-size charge corrections, 18 runs: 2 to 5 s each on 4 vCPUs, summing to 47 s.", "Its runs, timed or not, include those on the perfect crystal, and any on an element, but not those behind its hull of competing phases."]}}